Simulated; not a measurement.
{"formula": "LiAcOsH6", "space_group": "P-6m2", "property": "refractive index and optical absorption", "method": {"name": "r²SCAN by independent particles, moved to HSE06's gap, without excitons, local fields, phonons or spin–orbit coupling", "program": "dft"}, "notes": ["The onsets share the error of HSE06's gap. In our tests on 13 compounds of Ru, Rh or Os without moments, to which it gave under 2.3 eV, HSE06's gap was always wider than the measured one, by 0.35 eV on average.", "The remaining notes are on the crystal's structure and ground state.", "With spin–orbit coupling a gap in r²SCAN is usually too narrow, so it needn't be nearer the real one than the gap without."], "caution": "Some of these results are doubtful; see the notes after them.", "structure": {"cell": {"a": 4.847, "c": 4.582}, "sites": [["Li", "1a", 0, 0, 0], ["Ac", "1d", "1/3", "2/3", 0.5], ["Os", "1e", "2/3", "1/3", 0], ["H", "6n", 0.8158, 0.1842, 0.2473]], "relaxed_in": "r²SCAN", "starting_structure": "a calculated one from the Alexandria database"}, "values": {"refractive_index_at_long_wavelengths": 2.49, "electronic_permittivity": 6.21, "refractive_index_at_589_nm": 2.65, "refractive_index_at_589_nm_by_polarisation": {"across c": 2.69, "along c": 2.59}, "birefringence_at_long_wavelengths": 0.158, "birefringence_at_589_nm": 0.099, "abbe_number": null, "onset_of_direct_absorption_at_1_per_μm_eV": 1.51, "onset_above_band_gap_eV": 0.61, "onset_of_direct_absorption_at_10_per_μm_eV": 2.51, "direct_absorption_at_589_nm_per_μm": 5.1, "efficiency_of_an_ideal_solar_cell_0.5_μm_thick_by_direct_absorption_percent": 16.2}, "ground_state": {"method": "r²SCAN", "program": "dft", "energy_above_hull_meV_per_atom": 66, "magnetic_order": "none"}, "notes_on_the_results": {"notes": ["The shift to HSE06's gap, of 0.73 eV, is probably set by d or f levels. It would then be false for the other transitions, and this spectrum far from the real one.", "Every transition is moved up by 0.73 eV, which makes the least direct gap 1.34 eV, as in HSE06. The band gap in HSE06 is 0.90 eV, and without phonons nothing is absorbed between the two.", "The transition across r²SCAN's least direct gap, at H, is forbidden or nearly so: its Kane energy 2|p|²/m is under 0.01 eV. No transition at that point up to 3.0 eV higher has a mean Kane energy of 1 eV.", "Some polarisation reaches 1 per μm at 1.44 eV, and at 1.66 eV all of them do, a spread of 0.22 eV. By axis, it is first reached at 1.66 eV across c and 1.44 eV along c.", "Up to 8 eV, the mean ε₂, smoothed by 0.1 eV, has peaks of 2.7 at 2.6 eV, 4.3 at 4.7 eV, 7.5 at 5.8 eV and 7.2 at 7.6 eV.", "Light of 589 nm lies above the direct gap, so the index there is the real part of a complex one, which we haven't tested and which can change fast with the wavelength. The mean index rises by 0.2174 from 656 to 486 nm, for an Abbe number of 7.6, which doesn't count, since the crystal absorbs at or near those wavelengths.", "Sunlight (AM1.5G) offers 52.1 mA/cm² above the band gap of 0.90 eV, of which a film 500 nm thick on a mirror, with no reflection at its front, absorbs 29.5 by direct transitions. With only the radiative loss of a perfect absorber with that gap, a film's efficiency would be 16.2%. With so indirect a gap a real film also absorbs with a phonon's help, as silicon does, and could be far more efficient. That is as uncertain as the absorption near the edge.", "The shift exceeds the gap that it corrects, so the strength of the absorption near the edge is uncertain. If p, d or f levels of Os form a band edge, spin–orbit coupling mixes them, which can brighten a weak or forbidden transition, though not one that parity forbids, and can shrink the spread between polarisations.", "Spin–orbit coupling, which is left out, narrows the least direct gap by 0.12 eV, and may move the onsets by as much. A solar cell's efficiency could be far from this one.", "The remaining notes are on the crystal's structure and ground state.", "In r²SCAN, a gap as narrow as this crystal's is often half the real one, or less.", "Spin–orbit coupling takes the ground state's density of states at the Fermi level from 0.00 to 0.04 per eV per atom."], "on_the_method": {"known_error": "In our test on pyrite, in which so large a shift was set by d levels, this method put the edge of absorption over 1 eV too high."}}, "run_times": {"this_property": ["HSE06 single point with band energies (9 atoms, 6×6×6 k-mesh, bands at 1 k-point): 22 s on 16 vCPUs (Intel Xeon).", "HSE06 single point (9 atoms, 6×6×6 k-mesh): 26 s on 16 vCPUs (Intel Xeon).", "r²SCAN single point with independent-particle optics, 2 runs (9 atoms, 8×8×8 k-mesh): 23 s (1 k-point for the optics, 29 empty bands) and 5.1 min (41 empty bands, k·p interpolation between the k-points) on 4 vCPUs (Intel Xeon).", "Together these used 35 vCPU-minutes."]}}